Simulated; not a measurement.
{"formula": "Ba2VO2F5", "space_group": "P-1", "property": "Seebeck coefficient against doping and temperature", "of": {"carriers": "electrons"}, "method": {"name": "Boltzmann equation at a constant relaxation time, on r²SCAN's bands with spin–orbit coupling", "program": "The DFT code and BoltzTraP2 26.3.1", "known_error": "In our only tests with gaps over 1 eV in r²SCAN, on three oxides and TiCoSb, whose gaps reach 2.2 eV, it fell short of all 14 measured coefficients, typically by a third."}, "notes": ["BoltzTraP2 interpolated the bands from 82 k-points that symmetry leaves distinct, and misses further points near the edges by about 1 meV.", "Each mass is that of one parabolic band with as many electrons and the same conductivity or Seebeck coefficient.", "The values without an axis are for grains of all orientations side by side. In so low a symmetry the axes are the conductivity's principal ones, which are found anew at each doping and temperature.", "While one sign of carrier conducts, the coefficient depends on how the relaxation time changes with energy, and not on its length. The second set of values has scattering in proportion to the density of states, which in doped crystals missed measurements by more, nearly always falling short, and sometimes had the wrong sign.", "Doping only moves the Fermi level in the static crystal's bands, which is crude at 10²¹ per cm³. Phonon drag and polarons are left out, and whether the crystal can be so doped or so heated isn't calculated.", "The remaining notes are on the crystal's structure and ground state.", "In our tests on thirteen oxides of pentavalent V, the gap in r²SCAN was from 13% narrower than the measured one to 30% wider, and more often wider."], "caution": "Some of these results are doubtful; see the notes after them.", "structure": {"cell": {"a": 5.795, "b": 7.632, "c": 8.71, "alpha": 102.15, "beta": 108.24, "gamma": 110.48}, "sites": [["Ba", "2i", 0.0319, 0.2392, 0.3918], ["Ba", "2i", 0.2757, 0.7771, 0.2295], ["V", "2i", 0.3956, 0.3067, 0.0931], ["O", "2i", 0.0908, 0.2559, 0.0853], ["O", "2i", 0.4941, 0.1649, 0.1848], ["F", "2i", 0.175, 0.6044, 0.4291], ["F", "2i", 0.2562, 0.0159, 0.4925], ["F", "2i", 0.2674, 0.1506, 0.8584], ["F", "2i", 0.2933, 0.5371, 0.9526], ["F", "2i", 0.4393, 0.4556, 0.7142]], "relaxed_in": "r²SCAN", "starting_structure": "a guess, made by putting other elements into another crystal's structure, and relaxing or resizing it with learned potentials"}, "values": {"net_doping_per_cm3": [1e+18, 1e+19, 1e+20, 1e+21], "seebeck_coefficient_microvolt_per_K": {"300 K": [-777, -579, -380, -175], "600 K": [-798, -600, -400, -196], "900 K": [-814, -615, -416, -214]}, "seebeck_coefficient_with_scattering_by_density_of_states_microvolt_per_K": {"300 K": [-772, -573, -374, -171], "600 K": [-798, -599, -400, -197], "900 K": [-820, -621, -423, -222]}, "seebeck_coefficient_by_axis_microvolt_per_K": {"best conducting": {"300 K": [-775, -577, -378, -173], "600 K": [-796, -597, -398, -194], "900 K": [-808, -610, -411, -208]}, "second": {"300 K": [-784, -585, -386, -182], "600 K": [-804, -605, -406, -202], "900 K": [-826, -627, -428, -227]}, "third": {"300 K": [-776, -578, -379, -176], "600 K": [-801, -603, -404, -200], "900 K": [-820, -621, -423, -221]}}, "conductivity_over_relaxation_time_1e18_per_ohm_m_s": {"300 K": [0.00052, 0.0052, 0.051, 0.45], "600 K": [0.00026, 0.0026, 0.025, 0.23], "900 K": [0.00017, 0.0017, 0.017, 0.15]}, "conductivity_over_relaxation_time_by_axis_1e18_per_ohm_m_s": {"best conducting": {"300 K": [0.0011, 0.011, 0.1, 0.92], "600 K": [0.00051, 0.0051, 0.051, 0.46], "900 K": [0.00033, 0.0033, 0.033, 0.3]}, "second": {"300 K": [0.00034, 0.0034, 0.034, 0.3], "600 K": [0.00018, 0.0018, 0.018, 0.16], "900 K": [0.00012, 0.0012, 0.012, 0.11]}, "third": {"300 K": [0.00016, 0.0016, 0.015, 0.14], "600 K": [7.9e-05, 0.00079, 0.0078, 0.071], "900 K": [5.3e-05, 0.00053, 0.0053, 0.049]}}, "fermi_level_above_the_conduction_band_bottom_eV": {"300 K": [-0.21, -0.15, -0.09, -0.02], "600 K": [-0.44, -0.32, -0.21, -0.08], "900 K": [-0.69, -0.51, -0.33, -0.14]}, "conductivity_mass_in_electron_masses": {"300 K": [55, 55, 55, 62], "600 K": [110, 110, 110, 120], "900 K": [170, 170, 170, 180]}, "seebeck_mass_in_electron_masses": {"300 K": [9.0, 9.0, 8.9, 7.7], "600 K": [5.3, 5.3, 5.2, 4.7], "900 K": [4.0, 4.0, 3.9, 3.6]}, "highest_power_factor_over_relaxation_time_1e10_W_per_m_K2_s": {"300 K": 1.4, "600 K": 0.89, "900 K": 0.7}, "doping_at_that_power_factor_per_cm3": {"300 K": 8e+20, "600 K": 9e+20, "900 K": 1e+21}, "seebeck_coefficient_at_that_power_factor_microvolt_per_K": {"300 K": -200, "600 K": -204, "900 K": -214}, "gap_of_these_bands_eV": 3.71}, "ground_state": {"method": "r²SCAN", "program": "dft", "energy_above_hull_meV_per_atom": 0, "magnetic_order": "none"}, "notes_on_the_results": {"notes": ["The electrons are so heavy that they may hop rather than move in bands, which the calculation assumes.", "The bands have a gap of 3.71 eV, against a gap of 3.71 eV without spin–orbit coupling.", "Within 0.3 eV of their bottom, the conduction bands have minima at the zone-boundary point k = (0, 0, 0.5) (one valley) and at the zone-boundary point k = (0, 0.5, 0) (one valley, 0.06 eV higher). Here k is in the reciprocal axes of the conventional cell. Valleys with a barrier of under 15 meV between them count as one.", "The highest power factor is sought among the dopings of 10¹⁷ to 10²¹ per cm³ that give the coefficient the carriers' own sign, and leave the Fermi level within 0.5 eV of the gap. At 900 K it is still rising at one of those limits."]}, "run_times": {"this_property": ["r²SCAN+SOC single point with band energies, 2 runs (20 atoms, 36 k-points): 23 s (bands at 40 k-points) and 83 s (bands at 82 k-points) on 16 vCPUs.", "BoltzTraP2, band interpolation and Boltzmann transport (20 atoms, 20 bands, 82 irreducible k-points): 5 s on 4 vCPUs (AMD EPYC).", "BoltzTraP2, band interpolation and search for valleys (20 atoms, 20 bands, 82 irreducible k-points): 3 s on 4 vCPUs (AMD EPYC).", "Together these used 29 vCPU-minutes."]}}